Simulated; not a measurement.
{"formula": "TaTeCl9", "space_group": "P-1", "property": "Bader charges", "method": {"name": "r²SCAN+rVV10, with Bader's analysis of the density", "program": "our DFT code", "known_error": "In our tests on over 100 crystals, our DFT code's and VASP's mean charges of an element differed by 0.01 e in the median, and by about 0.3 e at most, in perchlorates, where our DFT code's match a calculation with all the electrons."}, "notes": ["Sites are numbered by element in the order of the structure's list, and are given only where an element's atoms differ by 0.05 e or more.", "A Bader charge is not an oxidation state: in a salt it's usually smaller, and in an alloy it also counts how the atoms share the space.", "Our own script averages the atoms' charges, and gives any maximum of the density on a bond between two like atoms of a non-metal or metalloid to those atoms.", "The values leave out spin–orbit coupling.", "The remaining notes are on the crystal's structure and ground state.", "In a crystal of molecules, the gap in r²SCAN+rVV10 was typically 35 to 45% narrower than by G₀W₀ in our tests."], "values": {"mean_charges_e": {"Ta": 2.6, "Te": 1.88, "Cl": -0.5}, "charges_of_unlike_sites_e": {"Cl1": -0.5, "Cl2": -0.41, "Cl3": -0.59, "Cl4": -0.5, "Cl5": -0.59, "Cl6": -0.4, "Cl7": -0.49, "Cl8": -0.59, "Cl9": -0.42}, "mean_basin_volumes_Å3": {"Ta": 10.8, "Te": 18.9, "Cl": 29.8}}, "structure": {"cell": {"a": 6.328, "b": 9.186, "c": 11.197, "alpha": 105.51, "beta": 106.86, "gamma": 91.18}, "sites": [["Ta", "2i", 0.1255, 0.2566, 0.2028], ["Te", "2i", 0.2986, 0.3258, 0.6662], ["Cl", "2i", 0.0177, 0.9636, 0.7781], ["Cl", "2i", 0.0542, 0.8041, 0.4373], ["Cl", "2i", 0.1068, 0.6091, 0.6712], ["Cl", "2i", 0.1449, 0.7541, 0.9873], ["Cl", "2i", 0.2558, 0.5086, 0.2022], ["Cl", "2i", 0.2811, 0.3608, 0.8757], ["Cl", "2i", 0.3772, 0.1465, 0.1061], ["Cl", "2i", 0.4066, 0.301, 0.4126], ["Cl", "2i", 0.4771, 0.1049, 0.6642]], "relaxed_in": "r²SCAN+rVV10", "starting_structure": "a calculated one from the Materials Project"}, "ground_state": {"method": "r²SCAN+rVV10", "program": "our DFT code", "energy_above_hull_meV_per_atom": 0, "magnetic_order": "none"}, "run_times": {"this_property": ["Our DFT code, r²SCAN+rVV10 single point with Bader charges (22 atoms, 60 k-points): 42 s on 16 vCPUs (Intel Xeon)."]}}